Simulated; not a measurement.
{"formula": "TiW2", "space_group": "Fmmm", "property": "electric field gradients and quadrupole couplings", "method": {"name": "r²SCAN", "program": "dft", "known_error": "In our tests on 74 crystals, none a known magnet or with a U, 83 quadrupole couplings lay typically 10% from the measured ones, but small ones can be far off, and in four salts with nearly degenerate d orbitals Fe's Mössbauer splittings were mostly 1.6 to 3 times too large."}, "notes": ["The gradients are for atoms at rest. Vzz is the tensor's principal value of largest size. A coupling is the size of eQVzz/h, for the isotope's tabulated quadrupole moment Q (Stone, IAEA, INDC(NDS)-0833, 2021).", "Spin–orbit coupling is left out, which can move the gradients at and beside W. In our tests it moved some heavy elements' by next to nothing, and Bi's in Bi₂Se₃ by over half.", "We haven't compared a gradient at W with measurement, so the known error doesn't cover it.", "The gradients are those of the magnetic state, whose order, uneven filling of the orbitals or slight distortion can give a site a gradient or an asymmetry that the structure's symmetry forbids. Where it makes a site's atoms differ, the largest is given. An NQR line leaves out the hyperfine field of that order, which would split it."], "caution": "Some of these results are doubtful; see the notes after them.", "structure": {"cell": {"a": 3.165, "b": 4.496, "c": 13.486}, "sites": [["Ti", "4a", 0, 0, 0], ["W", "8i", 0, 0, 0.332]], "relaxed_in": "r²SCAN", "starting_structure": "a calculated one, made by putting other elements into a structure from the Materials Project or the Crystallography Open Database and relaxing it with the learned potential PET-OMat"}, "values": {"sites": {"Ti": {"Vzz_1e21_V_per_m2": 3.17, "asymmetry": 0.64, "Vzz_axis": "along b", "isotope": "49Ti", "quadrupole_coupling_size_MHz": 18.9, "highest_NQR_line_MHz": 3.88}, "W": {"Vzz_1e21_V_per_m2": -5.09, "asymmetry": 0.4}}}, "ground_state": {"method": "r²SCAN", "program": "dft", "energy_above_hull_meV_per_atom": 64, "magnetic_order": "antiferromagnetic", "kind_of_order_is_decided_in_this_method": false}, "notes_on_the_results": {"notes": ["At W, a coarser mesh of k-points may change the gradient by up to a quarter, or by 0.04 × 10²¹ V/m² where it is small.", "The remaining notes are on the crystal's structure and ground state.", "Another structure of this formula, one built by analogy with a form of Ti₂W₃Mo, in space group P-3m1, lies 54 meV per atom below the crystal.", "The magnetic order is undecided, since the lowest states are too close to rank with confidence. Only some starts reach its moments, and DFT often gives such a metal moments that the real one lacks, so this one's may not be real.", "In its magnetic order, a distortion strains the crystal by up to 0.4%, which is averaged out in the structure that is given."]}, "run_times": {"this_property": ["r²SCAN single point with electric field gradients, 2 runs (6 atoms, spin-polarised): 1.8 min (1,920 k-points) and 2.4 min (4,320 k-points) on 16 vCPUs (Intel Xeon)."]}}